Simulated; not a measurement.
{"formula": "MgZnMn2O6", "space_group": "R3", "property": "magnetic ground state among collinear orders", "method": {"name": "r²SCAN+U (U = 1.7 eV on Mn)", "program": "dft", "known_error": "On oxides and halides with a U in our tests, it told rightly whether a magnet has a net moment or is an antiferromagnet in 158 of 184, missed measured ordered moments by 0.3 μB on average, and gave an order to 10 of 11 that really have none. Its competing phases and elements may have used one too. Put on one zero, their energies agreed within 0.13 meV per atom in nine of ten, but about one magnetic run in fifty ended in another state."}, "notes": ["The moments are spins alone, and a site's is that within a sphere whose radius is about 0.4 of its atom's shortest bond.", "A label such as Mn1 counts that element's sites, in the structure's order.", "In our tests on oxides, the gap in r²SCAN with a U missed measured ones by 0.5 eV on average, and was about as often too wide as too narrow."], "caution": "Some of these results are doubtful; see the notes after them.", "values": {"magnetic_order": "ferromagnetic", "kind_of_order_is_decided_in_this_method": true, "net_moment_μB_per_formula_unit": 6.0, "magnetisation_T": 0.72, "site_moments_μB": {"Mn1": 2.64, "Mn2": 2.63}, "list_of_orders": [{"order": "parallel spins", "energy_meV_per_magnetic_atom": 0}, {"order": "spins opposed in none of the Mn1–Mn2 pairs at 2.87 Å and half at 4.37 Å", "energy_meV_per_magnetic_atom": 1.2}, {"order": "spins opposed in none of the Mn1–Mn2 pairs at 2.87 Å and all at 4.37 Å", "energy_meV_per_magnetic_atom": 2.5}, {"order": "spins opposed in 1/3 of the Mn1–Mn2 pairs at 2.87 Å and all at 4.37 Å", "energy_meV_per_magnetic_atom": 4.9}, {"order": "spins opposed in all of the Mn1–Mn2 pairs at 2.87 Å and all at 4.37 Å", "energy_meV_per_magnetic_atom": 10.4}]}, "structure": {"cell": {"a": 4.949, "c": 13.756}, "sites": [["Mg", "3a", 0, 0, 0], ["Zn", "3a", 0, 0, 0.2746], ["Mn", "3a", 0, 0, 0.4817], ["Mn", "3a", 0, 0, 0.7991], ["O", "9b", 0.0165, 0.644, 0.0646], ["O", "9b", 0.0438, 0.3503, 0.5526]], "relaxed_in": "r²SCAN+U (U = 1.7 eV on Mn)", "starting_structure": "a guess, made by putting other elements into another crystal's structure, and relaxing or resizing it with learned potentials"}, "ground_state": {"method": "r²SCAN+U", "program": "dft", "energy_above_hull_meV_per_atom": 2}, "notes_on_the_results": {"notes": ["By their coarse meshes of k-points, the list's energies can be several meV off.", "This is the lowest state found from ten collinear starts. The list's distances and energies, per Mn, are from rougher runs with fewer k-points, on the structure relaxed from parallel spins. With the full k-points, and relaxed only where that promised a gain, the best other state of short period lies 2.5 meV per Mn higher. An order that turns over less often, as with two layers up and two down, lies closer to parallel spins, at +1.2 meV per Mn with the full k-points, but isn't counted as the best other state. The list leaves out further states, from +5.2 up."]}}